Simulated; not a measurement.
{"formula": "Ca4HgCl8", "space_group": "C2/m", "property": "electric field gradients and quadrupole couplings", "method": {"name": "r²SCAN+rVV10", "program": "dft", "known_error": "These runs use's own PAW data, which differ from the ground state's."}, "notes": ["The gradients are for atoms at rest. Vzz is the tensor's principal value of largest size. A coupling is the size of eQVzz/h, for the isotope's tabulated quadrupole moment Q (Stone, IAEA, INDC(NDS)-0833, 2021). A site's number counts its element's sites in the structure's order.", "Spin–orbit coupling is left out, which can move the gradients at and beside Hg. In our tests it moved some heavy elements' by next to nothing, and Bi's in Bi₂Se₃ by over half.", "We haven't compared a gradient at Hg with measurement, so the known error doesn't cover it.", "The remaining notes are on the crystal's structure and ground state.", "The gap of a halide in r²SCAN+rVV10 is typically 25 to 35% too narrow, by our tests."], "caution": "Some of these results are doubtful; see the notes after them.", "values": {"sites": {"Ca1": {"Vzz_1e21_V_per_m2": 0.84, "asymmetry": 0.57, "isotope": "43Ca", "quadrupole_coupling_size_MHz": 0.829, "highest_NQR_line_MHz": 0.171}, "Ca2": {"Vzz_1e21_V_per_m2": 0.7, "asymmetry": 0.75, "isotope": "43Ca", "quadrupole_coupling_size_MHz": 0.691, "highest_NQR_line_MHz": 0.139}, "Hg": {"Vzz_1e21_V_per_m2": 1.09, "asymmetry": 0.94, "Vzz_axis": "at 71° to its shortest bond (to Cl)", "isotope": "201Hg", "quadrupole_coupling_size_MHz": 10.2, "highest_NQR_line_MHz": 5.78}, "Cl1": {"Vzz_1e21_V_per_m2": -4.1, "asymmetry": 0.42, "isotope": "35Cl", "quadrupole_coupling_size_MHz": 8.09, "highest_NQR_line_MHz": 4.16}, "Cl2": {"Vzz_1e21_V_per_m2": -1.44, "asymmetry": 0.1, "isotope": "35Cl", "quadrupole_coupling_size_MHz": 2.85, "highest_NQR_line_MHz": 1.43}, "Cl3": {"Vzz_1e21_V_per_m2": -1.5, "asymmetry": 0.11, "isotope": "35Cl", "quadrupole_coupling_size_MHz": 2.96, "highest_NQR_line_MHz": 1.48}, "Cl4": {"Vzz_1e21_V_per_m2": -4.39, "asymmetry": 0.41, "isotope": "35Cl", "quadrupole_coupling_size_MHz": 8.67, "highest_NQR_line_MHz": 4.45}}}, "structure": {"cell": {"a": 18.914, "b": 4.078, "c": 12.695, "beta": 129.19}, "sites": [["Ca", "4i", 0.1419, 0, 0.4563], ["Ca", "4i", 0.3395, 0, 0.1758], ["Hg", "2a", 0, 0, 0], ["Cl", "4i", 0.0412, 0, 0.749], ["Cl", "4i", 0.2834, 0, 0.9171], ["Cl", "4i", 0.3281, 0, 0.6542], ["Cl", "4i", 0.3766, 0, 0.4202]], "relaxed_in": "r²SCAN+rVV10", "starting_structure": "a calculated one from the Alexandria database"}, "ground_state": {"method": "r²SCAN+rVV10", "program": "dft", "energy_above_hull_meV_per_atom": 53, "magnetic_order": "none"}, "notes_on_the_results": {"notes": ["Where the asymmetry is near 1, Vzz's sign and axis say little."]}, "run_times": {"this_property": ["r²SCAN+rVV10 single point with electric field gradients (13 atoms, 120 k-points): 32 s on 4 vCPUs (Intel Xeon)."]}}